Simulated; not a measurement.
{"formula": "Cs2GeO2S", "space_group": "C2/m", "property": "relaxed structure and formation energy", "method": {"name": "r²SCAN+rVV10", "program": "dft"}, "notes": ["A learned potential took the relaxation's first steps, and DFT finished it. No distortion of lower symmetry was looked for, except any that an order of spins or orbitals brings, so the crystal may be unstable against one.", "The hull is built from a list of measured and predicted phases of these elements, in the same method. Most of those were relaxed by a learned potential and then loosely by DFT, which in a few left the potential's cell as it was.", "A label such as Cs1 counts that element's sites, in the structure's order.", "Our list of phases has no other structure of this formula, so none was compared.", "The gap in r²SCAN+rVV10 is typically 20 to 30% too narrow, by our tests."], "structure": {"cell": {"a": 13.242, "b": 6.828, "c": 8.967, "beta": 127.92}, "sites": [["Cs", "4i", 0.0864, 0, 0.3104], ["Cs", "4i", 0.3524, 0, 0.2481], ["Ge", "4i", 0.3887, 0, 0.8241], ["O", "4g", 0, 0.3142, 0], ["O", "4i", 0.3831, 0, 0.6281], ["S", "4i", 0.2065, 0, 0.7728]], "relaxed_in": "r²SCAN+rVV10", "before_relaxation": {"source": "a calculated one from the Open Quantum Materials Database", "space_group": "C2/m", "cell": {"a": 13.304, "b": 6.826, "c": 9.147, "beta": 128.32}, "sites": [["Cs", "4i", 0.0877, 0, 0.316], ["Cs", "4i", 0.3491, 0, 0.2392], ["Ge", "4i", 0.3883, 0, 0.8236], ["O", "4g", 0, 0.3107, 0], ["O", "4i", 0.3846, 0, 0.631], ["S", "4i", 0.204, 0, 0.769]]}}, "values": {"formation_energy_eV_per_atom": -1.684, "energy_above_hull_meV_per_atom": 32, "cohesive_energy_eV_per_atom": 4.08, "band_gap_eV": 3.61, "gap_is_direct": true, "least_direct_gap_eV": 3.61, "density_g_per_cm3": 4.18, "volume_Å3_per_atom": 26.65, "magnetic_order": "none", "dimensions_of_bonding": 3, "is_polar": false, "nearest_neighbours_Å": {"Ge–O": 1.71, "Ge–S": 2.16, "Cs–O": 2.95}, "neighbours": {"Cs1": "5 O (2 at 3.12, 1 at 3.13 and 2 at 3.44 Å) and 2 S at 3.41 and 3.47 Å", "Cs2": "2 O at 2.95 and 3.17 Å and 3 S (1 at 3.43 and 2 at 3.48 Å) [CsO₂S₃ square pyramid; 2 more O at 3.97 Å]", "Ge": "3 O (1 at 1.71 and 2 at 1.85 Å) and 1 S at 2.16 Å [GeO₃S tetrahedron, angles 87 to 116°]", "O1": "2 Ge at 1.85 Å (93° apart) and 2 Cs at 3.12 Å", "O2": "1 Ge at 1.71 Å and 5 Cs at 2.95 to 3.44 Å", "S": "1 Ge at 2.16 Å and 5 Cs at 3.41 to 3.48 Å"}, "shortest_distances_of_other_pairs_Å": {"Ge–Ge": 2.68, "Cs–Ge": 3.7, "Cs–Cs": 3.74}, "lowest_mixture_of_other_formulas": [{"formula": "Cs4Ge3O8", "space_group": "P-1", "share_of_atoms": 0.625, "formation_energy_eV_per_atom": -1.972, "structure_is_by_analogy": true}, {"formula": "Cs4GeS4", "space_group": "P-43n", "share_of_atoms": 0.375, "formation_energy_eV_per_atom": -1.289, "structure_is_by_analogy": true}], "energy_above_that_mixture_meV_per_atom": 32}, "notes_on_the_results": {"notes": ["Through its 3 O and 1 S, Ge shares an edge with 1 Ge. That count leaves out Cs.", "The formation energy is relative to bcc Cs, diamond Ge, O₂ molecules and orthorhombic S₈.", "The relaxed crystal is itself among the listed phases, one from OQMD.", "No moments survive from a start with parallel spins.", "The band gap is direct, at Γ."], "on_the_method": {"known_error": "On compounds with a large volume per atom in our tests, it missed measured formation enthalpies by 0.06 eV per atom and volumes by 1.7% on average. Its competing phases and elements may have used any of our builds. Put on one zero, their energies agreed within 0.13 meV per atom in nine of ten, but about one magnetic run in fifty ended in another state."}}, "run_times": {"relaxation_and_ground_state": ["The learned potential PET-MAD, first guess at the structure, which DFT may not use (12 atoms): 9 s on 4 vCPUs (AMD EPYC).", "r²SCAN+rVV10 single point (12 atoms, 36 k-points, spin-polarised): 35 s on 4 vCPUs (Intel Xeon).", "r²SCAN+rVV10 single point (12 atoms, 135 k-points): 12 s on 16 vCPUs (Intel Xeon).", "r²SCAN+rVV10 relaxation (12 atoms, 36 k-points, 7 steps): 14 s on 16 vCPUs (Intel Xeon).", "r²SCAN+rVV10 single point with band energies (12 atoms, 36 k-points, bands at 68 k-points): 8 s on 16 vCPUs (Intel Xeon).", "r²SCAN+rVV10 single point with band energies (12 atoms, 36 k-points, bands at 11 k-points): 17 s on 4 vCPUs (Intel Xeon).", "Together these used 13 vCPU-minutes."]}}